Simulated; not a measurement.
{"formula": "Nb2OsB2", "space_group": "P4/mnc", "property": "vacancy", "of": {"defect": "Os vacancy", "charge": 0}, "method": {"name": "r²SCAN supercell, relaxed in a fixed cell", "program": "dft", "known_error": "In 25 pure metals the vacancy's energy was 0.3 eV from the measured one on average and up to 1.1 eV off; no alloy or metallic compound was checked, and of magnetic compounds only two oxides, whose O vacancies were 0.3 and 0.9 eV too high."}, "notes": ["It is in a supercell of 80 atoms that repeats every 10.8 Å.", "In the compound the chemical potential of Os is at most its element's, and wherever it is lower, the vacancy costs less by as much.", "The values leave out spin–orbit coupling."], "values": {"formation_energy_with_its_atom_put_in_its_element_eV": 1.81, "the_same_with_no_atom_moved_eV": 2.49, "element_as": "hcp Os (space group P6_3/mmc)", "change_of_net_moment_muB": 0.0}, "structure": {"cell": {"a": 5.899, "c": 6.864}, "sites": [["Nb", "8h", 0.1643, 0.3137, 0], ["Os", "4e", 0, 0, 0.2798], ["B", "8g", 0.114, 0.614, 0.25]], "relaxed_in": "r²SCAN", "starting_structure": "a calculated one from the Materials Project"}, "ground_state": {"method": "r²SCAN", "program": "dft", "energy_above_hull_meV_per_atom": 24, "magnetic_order": "none"}, "notes_on_the_results": {"notes": ["Relaxing moves the nearest atoms: 4 B by 0.10 Å outwards; 8 Nb by 0.07 Å inwards on average.", "A learned potential (PET-OMat) gave DFT its first guess, and found no other low minimum by pushing the atoms around this vacancy."]}, "run_times": {"this_property": ["The learned potential PET-OMat, relaxations of a supercell with a vacancy (79 atoms, 1 defect position): 30 s on 16 vCPUs (AMD EPYC).", "r²SCAN relaxation in a fixed cell, 2 runs (16 k-points): 37 s (80 atoms, 6 steps) and 38 s (79 atoms, 7 steps) on 16 vCPUs (AMD EPYC).", "r²SCAN single point, 5 runs: from 10 s (20 atoms, 768 k-points) to 2.4 min (79 atoms, 192 k-points) on 16 vCPUs (AMD EPYC), summing to 4.2 min.", "r²SCAN single point (20 atoms, 64 k-points): 13 s on 4 vCPUs (AMD EPYC).", "Together these used 96 vCPU-minutes.", "Its runs, timed or not, include those on the perfect crystal, but not any shared ones behind its element's energy."]}}